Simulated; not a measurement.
{"formula": "BaSrZr2O6", "space_group": "Cmmm", "property": "Seebeck coefficient against doping and temperature", "of": {"carriers": "electrons"}, "method": {"name": "Boltzmann equation at a constant relaxation time, on HSE06's bands with spin–orbit coupling, as our own script fitted them to its levels and r²SCAN's", "program": "The DFT code and BoltzTraP2 26.3.1", "known_error": "In our only tests with gaps over 1 eV in r²SCAN, on three oxides and TiCoSb, whose gaps reach 2.2 eV, it fell short of all 14 measured coefficients, typically by a third."}, "notes": ["BoltzTraP2 interpolated the bands from 313 k-points that symmetry leaves distinct, and misses further points near the edges by about 2 meV.", "Each mass is that of one parabolic band with as many electrons and the same conductivity or Seebeck coefficient.", "The values without an axis are for grains of all orientations side by side.", "While one sign of carrier conducts, the coefficient depends on how the relaxation time changes with energy, and not on its length. The second set of values has scattering in proportion to the density of states, which in doped crystals missed measurements by more, nearly always falling short, and sometimes had the wrong sign.", "Doping only moves the Fermi level in the static crystal's bands, which is crude at 10²¹ per cm³. Phonon drag and polarons are left out, and whether the crystal can be so doped or so heated isn't calculated.", "The remaining notes are on the crystal's structure and ground state.", "The gap in r²SCAN is typically 20 to 30% too narrow, by our tests."], "values": {"net_doping_per_cm3": [1e+18, 1e+19, 1e+20, 1e+21], "seebeck_coefficient_microvolt_per_K": {"300 K": [-459, -268, -120, -42], "600 K": [-579, -383, -203, -81], "900 K": [-650, -452, -263, -116]}, "seebeck_coefficient_with_scattering_by_density_of_states_microvolt_per_K": {"300 K": [-385, -196, -64, -11], "600 K": [-493, -298, -130, -31], "900 K": [-561, -364, -181, -54]}, "seebeck_coefficient_by_axis_microvolt_per_K": {"a": {"300 K": [-446, -254, -106, -43], "600 K": [-562, -367, -191, -83], "900 K": [-638, -441, -255, -117]}, "b": {"300 K": [-497, -309, -154, -48], "600 K": [-624, -427, -236, -92], "900 K": [-686, -488, -293, -129]}, "c": {"300 K": [-462, -270, -119, -37], "600 K": [-576, -380, -198, -74], "900 K": [-643, -445, -255, -108]}}, "conductivity_over_relaxation_time_1e18_per_ohm_m_s": {"300 K": [0.051, 0.51, 5.0, 46], "600 K": [0.049, 0.49, 4.9, 45], "900 K": [0.048, 0.48, 4.7, 44]}, "conductivity_over_relaxation_time_by_axis_1e18_per_ohm_m_s": {"a": {"300 K": [0.061, 0.6, 5.1, 41], "600 K": [0.051, 0.51, 4.7, 41], "900 K": [0.047, 0.46, 4.5, 40]}, "b": {"300 K": [0.017, 0.17, 2.3, 33], "600 K": [0.023, 0.24, 2.6, 33], "900 K": [0.027, 0.27, 2.9, 33]}, "c": {"300 K": [0.076, 0.76, 7.5, 63], "600 K": [0.074, 0.73, 7.2, 61], "900 K": [0.07, 0.69, 6.8, 60]}}, "fermi_level_above_the_conduction_band_bottom_eV": {"300 K": [-0.07, 0.0, 0.09, 0.34], "600 K": [-0.2, -0.08, 0.06, 0.33], "900 K": [-0.36, -0.18, 0.01, 0.31]}, "conductivity_mass_in_electron_masses": {"300 K": [0.55, 0.55, 0.57, 0.62], "600 K": [0.57, 0.57, 0.58, 0.63], "900 K": [0.59, 0.59, 0.6, 0.64]}, "seebeck_mass_in_electron_masses": {"300 K": [0.77, 0.79, 0.97, 1.4], "600 K": [0.97, 0.98, 1.1, 1.4], "900 K": [1.1, 1.1, 1.2, 1.4]}, "highest_power_factor_over_relaxation_time_1e10_W_per_m_K2_s": {"300 K": 7.9, "600 K": 30, "900 K": 59}, "doping_at_that_power_factor_per_cm3": {"300 K": 1e+21, "600 K": 1e+21, "900 K": 1e+21}, "seebeck_coefficient_at_that_power_factor_microvolt_per_K": {"300 K": -42, "600 K": -81, "900 K": -116}, "with_a_coefficient_of_at_least_100_microvolt_per_K": {"highest_power_factor_over_relaxation_time_1e10_W_per_m_K2_s": {"300 K": 7.5, "600 K": 28}, "doping_at_that_power_factor_per_cm3": {"300 K": 2e+20, "600 K": 6e+20}, "seebeck_coefficient_at_that_power_factor_microvolt_per_K": {"300 K": -100, "600 K": -101}}, "gap_of_these_bands_eV": 4.68}, "structure": {"cell": {"a": 8.279, "b": 8.332, "c": 4.196}, "sites": [["Ba", "2a", 0, 0, 0], ["Sr", "2b", 0.5, 0, 0], ["Zr", "4f", 0.25, 0.25, 0.5], ["O", "4e", 0.25, 0.25, 0], ["O", "4h", 0.2881, 0, 0.5], ["O", "4j", 0, 0.218, 0.5]], "relaxed_in": "r²SCAN", "starting_structure": "a calculated one from the Materials Project"}, "ground_state": {"method": "r²SCAN", "program": "dft", "energy_above_hull_meV_per_atom": 22, "magnetic_order": "none"}, "notes_on_the_results": {"notes": ["The bands are r²SCAN's, corrected by a fit to HSE06's own levels at 44 k-points. Near the edges the fit misses a point that is left out of it by about 3 meV, on average.", "The bands have a gap of 4.68 eV, against a gap of 3.72 eV in r²SCAN with spin–orbit coupling.", "Within 0.3 eV of their bottom, the conduction bands have minima at Γ (one valley), at Γ (one valley, 0.08 eV higher) and at Γ (one valley, 0.29 eV higher).", "The highest power factor is sought among the dopings of 10¹⁷ to 10²¹ per cm³ that give the coefficient the carriers' own sign, and leave the Fermi level within 0.5 eV of the gap. At 300, 600 and 900 K it is still rising at one of those limits. At 300 and 600 K its coefficient is under 100 μV/K in size, so the carriers' own conduction of heat would leave a poor thermoelectric."]}, "run_times": {"this_property": ["r²SCAN+SOC single point with band energies, 5 runs (10 atoms, 64 k-points): from 6 s (bands at 12 k-points) to 23 s (bands at 111 k-points) on 16 vCPUs, summing to 88 s.", "r²SCAN+SOC single point with band energies, 2 runs (10 atoms, 64 k-points): 21 s (bands at 4 k-points) and 22 s (bands at 5 k-points) on 4 vCPUs (Intel Xeon).", "Gaussian-process model of a hybrid's correction to the bands, 3 runs: 1 to 2 s each on 4 vCPUs (AMD EPYC), summing to 5 s.", "HSE06+SOC single point with band energies, 2 runs (10 atoms, 45 k-points, light settings): 60 s (bands at 18 k-points) and 78 s (bands at 14 k-points) on 16 vCPUs (Intel Xeon).", "BoltzTraP2, band interpolation and Boltzmann transport (10 atoms, 13 bands, 313 irreducible k-points): 7 s on 4 vCPUs (AMD EPYC).", "BoltzTraP2, band interpolation and search for valleys (10 atoms, 13 bands, 313 irreducible k-points): 4 s on 4 vCPUs (AMD EPYC).", "Together these used 64 vCPU-minutes."]}}